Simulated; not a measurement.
{"formula": "LiGe2N3", "space_group": "Cmc2_1", "property": "band gap", "method": {"name": "HSE06, without phonons or spin–orbit coupling, but for the values that name the coupling", "program": "dft"}, "values": {"band_gap_eV": 4.38, "gap_type": "direct", "valence_top_at": "Γ", "conduction_bottom_at": "Γ", "least_direct_gap_eV": 4.38, "band_gap_with_spin_orbit_eV": 4.38}, "measured": ["The measured optical gap is 3.9 eV, at room temperature, by diffuse reflectance, on a powder, taken here to be of the form with space group Cmc2_1 (Häusler, thesis, 2018).", "A measured optical gap includes the effect of vibrations, which usually narrow it, by as much as 1 eV in the widest gaps. The exciton's binding lowers it too, and only some calculations include that. It can lie above a calculated one where the gap is indirect or forbidden, or where it is read from a Tauc plot, which depends on the kind of transition that is assumed.", "Measured: band gap 4.16 eV.", "Measured: band gap 3.9 eV (powder, diffuse reflectance)."], "structure": {"cell": {"a": 9.542, "b": 5.514, "c": 5.046}, "sites": [["Li", "4a", 0, 0.158, 0], ["Ge", "8b", 0.1635, 0.3332, 0.4952], ["N", "4a", 0, 0.2016, 0.5971], ["N", "8b", 0.1874, 0.3518, 0.1269]], "relaxed_in": "r²SCAN", "starting_structure": "a calculated one from the Materials Project"}, "ground_state": {"method": "r²SCAN", "program": "dft", "energy_above_hull_meV_per_atom": 0, "band_gap_eV": 3.48, "magnetic_order": "none"}, "notes_on_the_results": {"notes": ["Spin–orbit coupling doesn't change the gap in r²SCAN on this structure, and so is taken not to change HSE06's."], "on_the_method": {"known_error": "In our tests on crystals other than halides to which it gave 4 to 6 eV, HSE06 missed 14 measured band gaps by 0.4 eV on average, nearly always too narrow, and 28 edges of absorption by as much, either way."}}, "run_times": {"this_property": ["HSE06 single point with band energies (12 atoms, 48 k-points, bands at 2 k-points): 17 s on 16 vCPUs (AMD EPYC).", "r²SCAN+SOC single point with band energies (12 atoms, 72 k-points, with a search for the band edges over many further k-points): 20 s on 16 vCPUs (AMD EPYC).", "Together these used 9.9 vCPU-minutes.", "Of these, the runs added for a study of the band edges with spin–orbit coupling (methods run: r²SCAN+SOC) used 5.3 vCPU-minutes.", "A calculation may also rest on runs that weren't added for it."]}}